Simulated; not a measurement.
{"formula": "Ti(SeO3)2", "space_group": "R3", "property": "relaxed structure and formation energy", "method": {"name": "r²SCAN+rVV10", "program": "dft", "known_error": "On layered crystals in our tests, it missed measured formation enthalpies by 0.08 eV per atom and volumes by 1.9% on average. Its competing phases and elements may have used one too. Put on one zero, their energies agreed within 0.13 meV per atom in nine of ten, but about one magnetic run in fifty ended in another state."}, "notes": ["A learned potential took the relaxation's first steps, and DFT finished it. No distortion of lower symmetry was looked for, except any that an order of spins or orbitals brings, so the crystal may be unstable against one.", "The hull is built from a list of measured and predicted phases of these elements, in the same method. Most of those were relaxed by a learned potential and then loosely by DFT, which in a few left the potential's cell as it was.", "In our tests the cohesive energies of 22 transition metals missed by 0.4 eV per atom on average, and a compound carries its elements' errors in proportion.", "A label such as Se1 counts that element's sites, in the structure's order.", "The gap in r²SCAN+rVV10 is typically 20 to 30% too narrow, by our tests."], "caution": "Some of these results are doubtful; see the notes after them.", "values": {"formation_energy_eV_per_atom": -1.614, "energy_above_hull_meV_per_atom": 64, "cohesive_energy_eV_per_atom": 4.66, "band_gap_eV": 2.7, "gap_is_direct": false, "least_direct_gap_eV": 3.0, "density_g_per_cm3": 3.97, "volume_Å3_per_atom": 14.01, "magnetic_order": "none", "dimensions_of_bonding": 2, "is_polar": true, "nearest_neighbours_Å": {"Se–O": 1.7, "Ti–O": 1.95}, "neighbours": {"Ti": "6 O (3 at 1.95 and 3 at 1.96 Å) [TiO₆ octahedron, angles 86 to 99°]", "Se1": "3 O at 1.70 Å [SeO₃ trigonal pyramid]", "Se2": "3 O at 1.70 Å [SeO₃ trigonal pyramid]", "O1": "1 Se at 1.70 Å and 1 Ti at 1.95 Å (Se–O–Ti 137°)", "O2": "1 Se at 1.70 Å and 1 Ti at 1.96 Å (Se–O–Ti 137°)"}, "lowest_mixture_of_other_formulas": [{"formula": "SeO2", "space_group": "P4_2/mbc", "share_of_atoms": 0.667, "formation_energy_eV_per_atom": -0.753, "structure_is_from": "the Materials Project"}, {"formula": "TiO2", "space_group": "Pbcn", "share_of_atoms": 0.333, "formation_energy_eV_per_atom": -3.38, "structure_is_from": "the Materials Project"}], "energy_above_that_mixture_meV_per_atom": 14}, "measured": ["Measured on TiSe2O6 (P21/c): volume 13.75 Å³/atom (diffraction)."], "structure": {"cell": {"a": 4.898, "c": 18.217}, "sites": [["Ti", "3a", 0, 0, 0], ["Se", "3a", 0, 0, 0.2298], ["Se", "3a", 0, 0, 0.4374], ["O", "9b", -0.0028, 0.6295, 0.6025], ["O", "9b", -0.0026, 0.3684, 0.7314]], "relaxed_in": "r²SCAN+rVV10", "before_relaxation": {"source": "a calculated one from the Alexandria database", "space_group": "R3", "cell": {"a": 5.029, "c": 19.718}, "sites": [["Ti", "3a", 0, 0, 0], ["Se", "3a", 0, 0, 0.237], ["Se", "3a", 0, 0, 0.4299], ["O", "9b", 0.0002, 0.6219, 0.6062], ["O", "9b", 0.0007, 0.3795, 0.7276]]}}, "notes_on_the_results": {"notes": ["Through its 6 O, Ti shares corners with 6 Se. Through its 3 O, each Se shares corners with 3 Ti.", "The strongest bonds, judged by their lengths, form layers, and the shortest contact between those is Se–O at 3.39 Å.", "The formation energy is relative to ω-Ti (lower in r²SCAN+rVV10 than its usual form), trigonal Se and O₂ molecules.", "The crystal lies 64 meV per atom above another structure of this formula, a measured one (COD 1530271) in space group P2_1/c. That structure has a formation energy of −1.678 eV per atom and 13.7 Å³ per atom, and is listed with 18 atoms in its primitive cell. On its own mesh of k-points, that structure's gap is 2.9 eV in r²SCAN+rVV10.", "The TiO₂ in the mixture lies 9 meV per atom below its usual form, which is in space group P4_2/mnm (COD 9001681).", "No moments survive from a start with parallel spins.", "The band gap is indirect, from the zone-boundary point k = (0, 0, 1.5) to the zone-boundary point k = (0.5, 0, 0.5). The least direct gap lies at the zone-boundary point k = (0, 0, 1.5). Here k is in the reciprocal axes of the conventional cell."]}, "run_times": {"relaxation_and_ground_state": ["The learned potential PET-MAD, first guess at the structure, which DFT may not use (9 atoms): 24 s on 4 vCPUs (AMD EPYC).", "r²SCAN+rVV10 single point (9 atoms, 81 k-points, spin-polarised): 17 s on 4 vCPUs (AMD EPYC).", "r²SCAN+rVV10 relaxation (9 atoms, 81 k-points, 8 steps): 20 s on 4 vCPUs (AMD EPYC).", "r²SCAN+rVV10 relaxation (9 atoms, 320 k-points, 2 steps): 7 s on 16 vCPUs (AMD EPYC).", "r²SCAN+rVV10 single point with band energies, 3 runs (9 atoms, 81 k-points): from 10 s (bands at 22 k-points) to 20 s (bands at 99 k-points) on 4 vCPUs, summing to 43 s.", "Together these used 8.8 vCPU-minutes."]}}